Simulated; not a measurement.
{"formula": "Ba3LaPu2O9", "space_group": "C2/m", "property": "effective masses", "method": {"name": "r²SCAN without spin–orbit coupling or phonons, as the bare bands' conductivity masses, averaged over each edge's carriers at 300 K", "program": "The DFT code and BoltzTraP2 26.3.1"}, "notes": ["A carrier's mass is the harmonic mean over directions.", "The distance to the next band is the least at one k-point, among the states within 0.1 eV of the edge.", "The moments are held in their order, which a real crystal may have lost at 300 K. Another order, even of nearly the same energy, can halve or double a heavy mass.", "Values are capped at 50 mₑ. A heavier mass is only rough, and the interpolation's noise can make it far too light.", "In reality an actinide's 5f bands are much changed by spin–orbit coupling and by correlation, which are left out, so the figures for any edge that is made of them are only a rough guide.", "The remaining notes are on the crystal's structure and ground state.", "A partly filled 5f shell has several states in r²SCAN, and a calculation can end in one that is up to 0.1 eV per atom above the lowest, with another gap and another ranking of the magnetic orders. An order of the 5f electrons can distort a crystal far more here than it really does: in our tests it strained a cubic one by 3.5%.", "r²SCAN puts the filled 5f levels of plutonium too high and the empty ones too low, so the real gap may be much wider than r²SCAN's, as it was by 1.5 to 2 eV in our tests of three dioxides.", "r²SCAN can choose the wrong magnetic order, or give one to a crystal that really has none."], "caution": "Some of these results are doubtful; see the notes after them.", "values": {"electron_mass_mₑ": "over 50", "electron_masses_by_direction_mₑ": {"at 11° from a": "over 50", "at 11° from the normal to the ab plane": "over 50", "along b": "over 50"}, "electron_density_of_states_mass_mₑ": 22, "effective_density_of_conduction_states_at_300_K_per_cm3": 2.5e+21, "distance_to_the_next_conduction_band_of_its_spin_eV": 0.61, "hole_mass_mₑ": "over 50", "hole_masses_by_direction_mₑ": {"along b": "over 50", "along a": "over 50", "along c": "over 50"}, "hole_density_of_states_mass_mₑ": 17, "effective_density_of_valence_states_at_300_K_per_cm3": 1.8e+21, "distance_to_the_next_valence_band_of_its_spin_eV": 0.62}, "structure": {"cell": {"a": 10.791, "b": 6.27, "c": 7.73, "beta": 90.05}, "sites": [["Ba", "2a", 0, 0, 0], ["Ba", "4i", 0.3375, 0, 0.6765], ["La", "2c", 0, 0, 0.5], ["Pu", "4i", 0.3397, 0, 0.1652], ["O", "2b", 0, 0.5, 0], ["O", "4e", 0.25, 0.25, 0], ["O", "4i", 0.202, 0, 0.3658], ["O", "8j", 0.0559, 0.2618, 0.7021]], "relaxed_in": "r²SCAN", "starting_structure": "a calculated one from the Alexandria database"}, "ground_state": {"method": "r²SCAN", "program": "dft", "energy_above_hull_meV_per_atom": 57, "magnetic_order": "antiferromagnetic"}, "notes_on_the_results": {"notes": ["Electrons: 93 mₑ at 11° from a, 470 at 11° from the normal to the ab plane and 1600 along b, with a harmonic mean of 220. Their density-of-states mass, with all bands and valleys, is 21.6 mₑ. At the edge's own wavevector, the next band of its spin lies 0.65 eV higher. Among the states within 0.1 eV of the edge, that vertical distance falls to about 0.61 eV.", "Holes: 53 mₑ along b, 71 along a and 1500 along c, with a harmonic mean of 90. Their density-of-states mass, with all bands and valleys, is 17.5 mₑ. At the edge's own wavevector, the next band of its spin lies 0.64 eV lower. Among the states within 0.1 eV of the edge, that vertical distance falls to about 0.62 eV.", "HSE06 puts a band edge in another valley, so the masses may differ from these.", "The gap of these bands, 0.19 eV, is well under HSE06's, 0.73, so their edges may be other states than the real ones, or have other shapes.", "The magnetic cell is twice as large as the crystal's primitive cell. That folds the bands, so the next band can be the same one, brought from another wavevector.", "The remaining notes are on the crystal's structure and ground state.", "The crystal's relaxation began in space group P-3m1 with 15 atoms in the primitive cell, and didn't keep that symmetry.", "The ground state's moments on plutonium are the spins alone, without the orbital moments that spin–orbit coupling brings. The real moments on plutonium, and their order, may be quite different, or they may vanish."], "on_the_method": {"known_error": "We have no test on magnets or on bands as narrow as its electrons' and holes', whose masses depend strongly on the functional, and whose real carriers often hop as small polarons."}}, "run_times": {"this_property": ["r²SCAN single point with band energies, 4 runs (30 atoms, 72 k-points, spin-polarised): from 2.4 min (bands at 36 k-points) to 6.6 min (bands at 320 k-points) on 16 vCPUs (Intel Xeon), summing to 17 min.", "BoltzTraP2, band interpolation and Boltzmann transport (30 atoms, 4 bands, 36 irreducible k-points): 3 s on 4 vCPUs (AMD EPYC).", "Together these used 4.6 vCPU-hours."]}}